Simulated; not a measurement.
{"material": "amorphous Sb₄₉Se₅₁", "family": "infrared chalcogenide glasses", "design": {"base": "Se", "second": "Sb", "second_percent": 49, "third": null, "third_percent": 0, "fourth": null, "fourth_percent": 0}, "nominal_atomic_percent": {"Sb": 49.0, "Se": 51.0}, "method": "One cell of this glass, which learned potentials quenched from the melt and DFT then relaxed. One cell's values scatter about the glass's. The melts were cooled under a load, which was chosen to bring six trial glasses near their measured densities. So fast a quench leaves more disorder than a real glass has, and the composition may really crystallise or unmix. VASP then calculated the cells in r²SCAN+rVV10 at one k-point, without spin. A cell counts as relaxed if no force is over 0.15 eV/Å. A learned potential proposes how the ions follow a strain or a field, and directions in which it slides are pinned. That can leave one cell's modulus a fifth too high. The moduli are Voigt's averages, an upper bound. Neighbours are counted within 0.4 Å of the sum of their covalent radii but not across four-membered rings, and their means are over the atoms. The mean bond length averages each kind of bond's median. The formation energy is from the elements' crystals and molecules, whose runs had their own cutoff and k-meshes, with no correction. The electrons' responses are plain r²SCAN's. The spectrum is of independent electrons on a finer mesh, with the empty bands raised by HSE06's shift. Tauc's line is fitted where α is 100,000 to 400,000 per cm. The index is at 1550 nm, from that spectrum alone. The index leaves out the defects' absorption, below the Tauc gap or under 0.25 eV in r²SCAN. A nearly gapless cell's index can be a fifth from the others'.", "check_against_measurements": {"summary": "Against measurements on chalcogenide films and glasses, this method's mean error, and its root-mean-square error in a change, were: density 3% low and 4% (32 cases, and 1 with no value); Young's modulus 14% low and 20% (32 cases); index 7% high and 11% (18 cases); dielectric constant κ 4% high and 24% (8 cases, and 2 with no value); Tauc gap 22% low and 29% (27 cases). Over amorphous materials of all sorts, they were 1% high and 2% for 50 bond lengths, and 1% high and 13% for 53 coordination numbers. Between like materials the Tauc gap did no better than predicting no change. There were too few cases to judge dielectric constant κ. No formation energy or thermal conductivity was compared.", "properties": {"density": {"bar": "met", "least_change_taken_as_resolved": "10%"}, "Young's modulus": {"bar": "missed, with an error in a change of 20%, against a bar of 13% and 44% for predicting no change", "least_change_taken_as_resolved": "22%"}, "refractive index": {"bar": "missed, with an error in a change of 11%, against a bar of 3.5% and 22% for predicting no change", "least_change_taken_as_resolved": "13%"}, "mean bond length": {"bar": "missed, with an error in a change of 2.7% among films, against a bar of 2% and 22% for predicting no change", "least_change_taken_as_resolved": "4%"}, "mean coordination number": {"bar": "missed, with an error in a change of 13% (15% among films), against a bar of 10% and 69% for predicting no change", "least_change_taken_as_resolved": "17%"}}, "failed": {"Tauc gap, between like materials": "an error in a change of 29%, against a bar of 9% and 24% for predicting no change"}}, "atoms_in_the_cell": {"Sb": 50, "Se": 52}, "density_g_per_cm3": 5.433, "youngs_modulus_gpa": 21.544, "mean_coordination": 2.608, "mean_bond_length_angstrom": 2.695, "formation_energy_ev_per_atom": -0.143, "static_dielectric_constant": 28.357, "refractive_index": 3.74, "tauc_gap_ev": 0.962, "bulk_modulus_gpa": 17.37, "shear_modulus_gpa": 8.329, "electronic_dielectric_constant": 12.59, "hse06_gap_between_levels_at_gamma_ev": 1.067, "failures": [], "structure_from_the_learned_potential": {"cubic_cell_side_angstrom": 14.278, "positions_angstrom": {"Sb": [[5.673, 12.056, 1.711], [7.852, 13.813, 12.773], [10.037, 4.121, 9.005], [6.123, 2.464, 8.442], [10.532, 8.858, 7.06], [3.216, 1.245, 3.005], [2.864, 11.438, 1.084], [4.001, 13.042, 8.953], [2.009, 5.661, 4.473], [13.864, 0.726, 13.19], [6.399, 12.266, 7.593], [6.413, 11.381, 13.29], [4.986, 12.012, 5.099], [5.493, 6.75, 9.774], [3.581, 1.116, 12.267], [3.548, 2.875, 7.062], [8.231, 9.769, 10.101], [5.147, 9.163, 4.592], [7.076, 2.091, 2.185], [12.417, 2.403, 0.783], [10.857, 12.935, 5.862], [1.322, 3.807, 0.539], [10.005, 6.177, 11.018], [13.702, 6.6, 11.877], [8.63, 13.268, 2.35], [0.36, 0.412, 8.554], [14.266, 4.999, 8.305], [1.479, 7.789, 0.337], [3.38, 7.201, 2.448], [5.655, 3.766, 4.131], [12.901, 11.182, 10.077], [10.584, 12.977, 13.26], [12.765, 7.484, 4.216], [9.741, 0.221, 9.242], [12.496, 9.604, 14.006], [4.593, 10.745, 10.625], [7.953, 5.984, 0.734], [12.638, 3.108, 9.776], [8.922, 9.75, 3.631], [9.199, 5.862, 4.543], [12.476, 3.558, 4.901], [2.527, 4.056, 9.468], [5.437, 6.967, 14.074], [2.269, 9.239, 9.705], [8.971, 1.917, 4.958], [13.866, 13.247, 2.867], [8.501, 9.465, 13.946], [0.245, 10.779, 5.859], [3.386, 8.445, 7.1], [4.86, 4.207, 13.29]], "Se": [[12.587, 4.143, 12.153], [3.177, 7.159, 10.949], [5.774, 9.592, 8.456], [11.35, 10.489, 4.938], [1.055, 7.504, 6.082], [11.818, 5.843, 6.153], [0.301, 3.19, 6.438], [7.395, 0.51, 7.175], [13.755, 12.795, 0.297], [1.503, 1.817, 10.589], [5.917, 4.374, 10.878], [2.517, 0.43, 7.007], [13.813, 1.583, 2.903], [10.876, 14.088, 3.511], [6.946, 6.155, 3.134], [14.216, 9.754, 11.975], [7.962, 12.103, 4.66], [1.829, 1.249, 0.194], [9.841, 10.96, 8.37], [10.0, 11.257, 1.388], [9.908, 3.649, 3.141], [0.835, 12.547, 9.989], [8.877, 2.297, 10.503], [10.171, 9.964, 11.99], [14.055, 5.552, 3.014], [11.056, 1.952, 6.53], [7.515, 3.901, 6.061], [3.501, 4.295, 1.87], [5.032, 0.78, 1.056], [3.263, 9.47, 13.682], [14.271, 9.433, 1.726], [12.102, 7.213, 9.922], [10.61, 7.3, 2.704], [8.057, 12.848, 10.358], [13.523, 13.243, 6.187], [2.676, 11.282, 6.767], [2.847, 9.706, 3.361], [3.293, 12.871, 12.628], [5.358, 0.64, 10.231], [7.066, 7.716, 12.17], [4.351, 5.882, 7.499], [5.165, 1.056, 4.717], [12.133, 7.025, 13.889], [8.145, 8.438, 5.858], [6.42, 9.517, 2.224], [2.197, 13.165, 3.529], [8.741, 7.379, 9.015], [2.245, 4.75, 12.665], [10.29, 0.974, 0.377], [11.682, 14.028, 11.049], [7.636, 3.471, 0.011], [13.539, 9.562, 7.964]]}}, "structure_relaxed_by_dft": {"cubic_cell_side_angstrom": 14.606, "positions_angstrom": {"Sb": [[5.852, 12.369, 1.632], [8.166, 13.988, 13.041], [10.28, 4.164, 9.25], [6.074, 2.475, 8.793], [10.633, 8.867, 7.345], [3.159, 1.358, 3.053], [3.044, 12.091, 0.626], [4.117, 13.357, 9.261], [2.074, 5.811, 4.415], [14.183, 0.776, 13.477], [6.457, 12.711, 7.691], [6.697, 11.602, 13.596], [4.599, 12.477, 5.495], [5.71, 6.823, 10.028], [3.669, 1.324, 12.562], [3.513, 2.825, 7.316], [8.374, 9.928, 10.313], [5.211, 9.723, 4.742], [7.146, 2.119, 2.206], [12.599, 2.308, 0.806], [10.392, 12.919, 5.928], [1.29, 4.019, 0.519], [10.38, 6.312, 11.216], [14.072, 6.809, 12.054], [9.073, 13.458, 2.323], [0.29, 0.289, 8.525], [14.582, 4.969, 8.566], [1.708, 8.217, 0.318], [3.461, 7.593, 2.588], [5.719, 3.778, 4.179], [13.337, 11.354, 10.165], [10.903, 13.085, 13.484], [13.082, 7.61, 4.485], [9.926, 0.256, 9.564], [12.906, 9.889, 14.208], [4.769, 10.811, 10.558], [8.14, 6.032, 0.752], [12.89, 3.172, 10.061], [9.304, 9.803, 3.729], [9.377, 5.879, 4.643], [12.714, 3.704, 5.086], [2.487, 3.927, 9.786], [5.659, 7.184, 14.418], [2.443, 9.252, 9.828], [9.143, 2.018, 5.062], [14.223, 13.585, 2.811], [8.715, 9.61, 14.287], [0.328, 11.232, 6.103], [3.524, 8.286, 7.233], [4.879, 4.457, 13.655]], "Se": [[12.92, 4.382, 12.369], [3.456, 7.324, 11.228], [6.142, 9.759, 8.549], [11.504, 10.673, 5.138], [1.196, 7.435, 6.316], [12.134, 5.981, 6.365], [0.176, 3.237, 6.629], [7.382, 0.627, 7.393], [14.208, 13.17, 0.211], [1.631, 1.652, 10.836], [5.969, 4.474, 11.221], [2.41, 0.47, 7.005], [13.992, 1.564, 2.896], [11.025, 14.384, 3.83], [7.255, 6.398, 3.157], [14.591, 10.016, 12.145], [8.158, 12.254, 4.649], [1.794, 1.434, 0.145], [10.024, 11.059, 8.593], [10.37, 11.373, 1.488], [10.026, 3.669, 3.183], [0.829, 12.858, 10.154], [9.158, 2.367, 10.854], [10.378, 10.133, 12.353], [14.356, 5.775, 3.146], [11.202, 2.163, 6.663], [7.564, 4.002, 6.072], [3.441, 4.496, 1.827], [4.972, 0.98, 1.131], [3.469, 9.894, 13.909], [0.169, 9.889, 1.543], [12.434, 7.449, 10.116], [10.956, 7.506, 2.919], [8.269, 13.135, 10.593], [13.701, 13.483, 6.534], [2.768, 11.474, 7.168], [2.887, 9.931, 3.601], [3.684, 13.321, 12.866], [5.565, 0.629, 10.641], [7.314, 7.884, 12.5], [4.549, 5.93, 7.786], [5.136, 1.215, 4.8], [12.667, 7.286, 14.18], [8.413, 8.514, 5.994], [6.461, 9.905, 2.38], [2.181, 13.541, 3.439], [8.976, 7.52, 9.263], [2.244, 4.974, 12.97], [10.562, 0.756, 0.43], [11.864, 14.266, 11.339], [7.636, 3.513, 0.05], [14.036, 9.786, 8.062]]}}, "run_times": ["melt and quench on a learned NEP in LAMMPS, and an anneal on PET-MAD-S 1.6, 6 runs (98 to 102 atoms): 816 to 1,437 s each on 4 vCPUs (AMD EPYC, Intel Xeon).", "r²SCAN+rVV10 relaxation in VASP, 5 runs (98 to 102 atoms): 618 to 939 s each on 16 vCPUs (AMD EPYC, Intel Xeon).", "r²SCAN response to a field in VASP, with no result: 8,096 s on 16 vCPUs (AMD EPYC).", "r²SCAN+rVV10 elastic constants in VASP, 5 runs (98 to 102 atoms): 664 to 1,515 s each on 16 vCPUs (AMD EPYC, Intel Xeon).", "HSE06 levels in VASP, 3 runs (98 to 102 atoms): 207 to 271 s each on 16 vCPUs (AMD EPYC, Intel Xeon).", "r²SCAN optical spectrum in VASP, 3 runs (98 to 102 atoms): 492 to 511 s each on 16 vCPUs (AMD EPYC, Intel Xeon).", "r²SCAN response to a field in VASP, 2 runs (98 to 102 atoms): 1,312 to 2,445 s each on 16 vCPUs (AMD EPYC, Intel Xeon).", "r²SCAN+rVV10 force constants in VASP, 2 runs (98 to 102 atoms): 411 to 1,141 s each on 16 vCPUs (AMD EPYC, Intel Xeon)."]}